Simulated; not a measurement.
{"formula": "AgPS", "space_group": "Pnma", "property": "quasiparticle band gap", "method": {"name": "G₀W₀ from r²SCAN with the DFT code's correction for the incomplete basis, without phonons or spin–orbit coupling, but for the values that name the coupling", "program": "The DFT code, with the basis correction from", "known_error": "In our tests on 29 compounds of Ag, G₀W₀ from r²SCAN with the basis correction and the self-energy's diagonal alone missed 16 measured band gaps by 0.2 eV on average (by 7% in the median) and by 0.4 at worst, and was too wide in 4 and too narrow in 12. It lay from 0.27 eV below to 0.70 eV above the 13 measured optical gaps, which excitons can lower, and differed from them by 9% in the median. Spin–orbit coupling was included in those tests."}, "notes": ["For the gap with spin–orbit coupling, each band edge is moved as the coupling moves it in r²SCAN.", "Coordinates of k are in the reciprocal axes of the conventional cell."], "caution": "Some of these results are doubtful; see the notes after them.", "structure": {"cell": {"a": 11.992, "b": 3.541, "c": 5.878}, "sites": [["Ag", "4c", 0.1468, 0.25, 0.0913], ["P", "4c", 0.0013, 0.25, 0.3739], ["S", "4c", 0.3428, 0.25, 0.2666]], "relaxed_in": "r²SCAN", "starting_structure": "a calculated one from the Alexandria database"}, "values": {"band_gap_eV": 1.09, "gap_type": "indirect", "valence_top_at": "Γ", "conduction_bottom_at": "zone-boundary point k = (0.5, 0, 0.5)", "least_direct_gap_eV": 1.25, "least_direct_gap_at": "Γ", "numerical_error_eV": 0.25, "quasiparticle_weight_at_valence_top": 0.75, "quasiparticle_weight_at_conduction_bottom": 0.77, "gap_between_the_same_states_in_r²SCAN_eV": 0.37, "gap_between_the_same_states_with_bare_exchange_eV": 6.4, "band_gap_with_spin_orbit_eV": 1.09, "least_direct_gap_with_spin_orbit_eV": 1.25}, "ground_state": {"method": "r²SCAN", "program": "dft", "energy_above_hull_meV_per_atom": 35, "band_gap_eV": 0.36, "magnetic_order": "none"}, "notes_on_the_results": {"notes": ["In r²SCAN the conduction-band bottom is at a point near k = (0.08, 0, 0.39), where G₀W₀'s band is too near its own bottom to tell which is lower.", "On 64 k-points, with the screening and the empty bands cut off at 100 eV, G₀W₀'s gap is an unconverged 0.76 eV between the final edge states. Extrapolating the mesh, from 30 and 64 points, changes that by +0.03 eV. The DFT code's own correction for the incomplete basis, taken from two further runs on that finer mesh, one without it and one with it and with the program's own choice of bands and screening cutoff, changes it by +0.30 eV. The numerical error is about ±0.25 eV, mostly from the basis. The basis's share of that error isn't measured for this crystal, but is taken as 40% of the correction, and at least 0.25 eV.", "The compact d levels of Ag converge very slowly with the basis in GW, so where they form a band edge, the gap rests on the DFT code's correction for that basis, and may be off by a few tenths of an eV.", "Spin–orbit coupling changes r²SCAN's gap by under 0.02 eV.", "As is usual, this G₀W₀ takes only the self-energy's diagonal, and linearises the quasiparticle equation. The weights Z are from the runs without the basis correction.", "The DFT code gives the quasiparticle levels and their correction for the basis, and our own scripts extrapolate them in k-points and interpolate them onto a denser mesh of k-points."]}, "run_times": {"this_property": ["G₀W₀@r²SCAN quasiparticle energies with their ground state, 2 runs (12 atoms, 627 bands, 100 eV screening cutoff): 26 s (30 k-points) and 56 s (64 k-points) on 16 vCPUs (AMD EPYC).", "r²SCAN single point with band energies, 2 runs (12 atoms, 96 k-points): 11 s (bands at 2 k-points) and 15 s (bands at 26 k-points) on 4 vCPUs (AMD EPYC).", "G₀W₀@r²SCAN quasiparticle energies without the basis correction, with their ground state (12 atoms, 64 k-points, 627 bands, 100 eV screening cutoff): 5.3 min on 4 vCPUs (Intel Xeon).", "G₀W₀@r²SCAN quasiparticle energies with the basis correction, with their ground state (12 atoms, 64 k-points, 380 bands, 100 eV screening cutoff): 4.7 min on 4 vCPUs (Intel Xeon).", "r²SCAN+SOC single point with band energies (12 atoms, 64 k-points, with a search for the band edges over many further k-points): 14 s on 16 vCPUs (AMD EPYC).", "Together these used 68 vCPU-minutes."]}}